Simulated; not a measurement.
{"formula": "RbK3(O2)3", "space_group": "R-3c", "property": "plasma frequency and Fermi velocity", "method": {"name": "r²SCAN", "program": "The DFT code and BoltzTraP2 26.3.1", "known_error": "In our tests on 28 metals, its plasma frequencies missed the measured ones by 13% in the median and were mostly too high, most of all in the magnets Fe and FeSn, at 1.7 and 2.6 times the measured."}, "notes": ["BoltzTraP2 interpolated the bands from 172 irreducible k-points. The sums over the Fermi surface are at 300 K, without spin–orbit coupling. The plasma frequency is Drude's, unscreened. All electrons are taken to have one mean free path λ, which isn't calculated. Correlations that make electrons heavier are left out.", "These are the figures of the magnetic order that is given, and can change much with that order.", "The remaining notes are on the crystal's structure and ground state.", "r²SCAN can give a metal moments that are too large, or that the real one lacks, and can choose the wrong order."], "caution": "The crystal's structure or ground state is in some doubt; see the notes after the results.", "values": {"plasma_frequency_eV": 0.43, "rms_fermi_velocity_1e5_m_per_s": 0.38, "resistivity_times_mean_free_path_1e-16_ohm_m2": 108, "lowest_plasma_frequency_eV": 0.32, "highest_plasma_frequency_eV": 0.6, "resistivity_times_mean_free_path_along_best_axis_1e-16_ohm_m2": 59.9, "resistivity_times_mean_free_path_along_worst_axis_1e-16_ohm_m2": 179, "spin_polarisation_of_current_percent": -100}, "structure": {"cell": {"a": 13.235, "c": 7.859}, "sites": [["Rb", "6b", 0, 0, 0], ["K", "18e", 0.4802, 0, 0.25], ["O", "36f", 0.032, 0.2048, 0.3243]], "relaxed_in": "r²SCAN", "starting_structure": "a calculated one from the Alexandria database"}, "ground_state": {"method": "r²SCAN", "program": "dft", "energy_above_hull_meV_per_atom": 41, "magnetic_order": "ferromagnetic", "kind_of_order_is_decided_in_this_method": false}, "notes_on_the_results": {"notes": ["The plasma frequency is 0.32 eV in the ab plane and 0.60 along c, with a root mean square of 0.43.", "The resistivity times λ is 179 × 10⁻¹⁶ Ω m² in the ab plane and 59.9 along c, with a harmonic mean of 108.", "The mean plasma frequency is 0.00 eV for the majority spin and 0.43 eV for the minority spin, which add in squares. In these sums the two spins have 0.00 and 0.98 states per eV and atom. With one relaxation time, the current's spin polarisation is 100%, in favour of the minority spin.", "The remaining notes are on the crystal's structure and ground state.", "Started from a learned potential's guess instead, DFT relaxes the crystal into another form, with space group C2/c and 19.17 Å³ per atom, which is 15 meV per atom lower, and which the energy above the hull doesn't count.", "The magnetic order is undecided, since the lowest states are too close to rank with confidence.", "The crystal's O₂ or O₃ groups have unpaired electrons, which r²SCAN spreads into a band. The superoxides of K, Rb and Cs are really insulators (Kováčik et al., 2012, arXiv:1206.1423), and this crystal may well be one too."]}, "run_times": {"this_property": ["r²SCAN single point with band energies, 5 runs (20 atoms, 256 k-points, spin-polarised): from 16 s (bands at 73 k-points) to 1.8 min (bands at 320 k-points) on 16 vCPUs, summing to 3.8 min.", "BoltzTraP2, band interpolation and Boltzmann transport, 3 runs (20 atoms, 8 bands): from 3 s (32 irreducible k-points) to 3 s (172 irreducible k-points) on 4 vCPUs (Intel Xeon), summing to 9 s.", "Together these used 62 vCPU-minutes."]}}